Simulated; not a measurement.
{"formula": "Cs3CoCl5", "space_group": "I4/mcm", "property": "refractive index and optical absorption", "method": {"name": "r²SCAN+U+rVV10 by independent particles, moved to HSE06's gap, without excitons, local fields, phonons or spin–orbit coupling", "program": "dft", "known_error": "We have no test on magnets, and in our tests on 54 other crystals with direct gaps over 1.2 eV, it missed the refractive index measured below the gap by 3% on average."}, "notes": ["In a magnet one shift for all transitions is crude, and those within an ion's own shell, which colour many such crystals, are missing.", "The onsets share the error of HSE06's gap. In our tests on 44 magnetic insulators of 3d metals, HSE06 missed the measured gap, mostly an edge of absorption, by 0.7 eV on average, and was usually too wide.", "Coordinates of k are in the reciprocal axes of the conventional cell.", "The remaining notes are on the crystal's structure and ground state.", "In our tests on five chlorides and bromides, the gap in r²SCAN with a U was up to 1.5 eV too narrow.", "r²SCAN+U+rVV10 can choose the wrong magnetic order, or give one to a crystal that really has none."], "caution": "The crystal's structure or ground state is in some doubt; see the notes after the results.", "structure": {"cell": {"a": 9.081, "c": 14.465}, "sites": [["Cs", "4a", 0, 0, 0.25], ["Cs", "8h", 0.1609, 0.6609, 0], ["Co", "4b", 0, 0.5, 0.25], ["Cl", "4c", 0, 0, 0], ["Cl", "16l", 0.1429, 0.6429, 0.3423]], "relaxed_in": "r²SCAN+U+rVV10 (U = 2.3 eV on Co)", "starting_structure": "a measured one from the Crystallography Open Database"}, "values": {"refractive_index_at_long_wavelengths": 1.65, "electronic_permittivity": 2.72, "refractive_index_at_589_nm": 1.67, "birefringence_at_long_wavelengths": 0.001, "birefringence_at_589_nm": 0.001, "abbe_number": 46, "onset_of_direct_absorption_at_1_per_μm_eV": 4.74, "onset_above_band_gap_eV": 0.1, "onset_of_direct_absorption_at_10_per_μm_eV": 5.87, "direct_absorption_at_589_nm_per_μm": 0, "efficiency_of_an_ideal_solar_cell_0.5_μm_thick_by_direct_absorption_percent": 0.0}, "ground_state": {"method": "r²SCAN+U+rVV10", "program": "dft", "energy_above_hull_meV_per_atom": 0, "magnetic_order": "ferromagnetic", "kind_of_order_is_decided_in_this_method": false}, "notes_on_the_results": {"notes": ["Every transition is moved up by 1.06 eV, which makes the least direct gap 4.68 eV, as in HSE06. The band gap in HSE06 is 4.64 eV, and without phonons nothing is absorbed between the two.", "The transition across r²SCAN+U+rVV10's least direct gap, at the zone-boundary point k = (0.5, 0.5, 0), is weak: its Kane energy 2|p|²/m is 0.04 eV, as a mean over polarisations (0.06 across c and 0.00 along c). That is summed over the 2 transitions within about 0.03 eV of the lowest. No transition at that point up to 3.0 eV higher has a mean Kane energy of 1 eV.", "The polarisations' onsets lie close together: their spread, from where one reaches 1 per μm to where all do, is 0.02 eV.", "Up to 12 eV, the mean ε₂, smoothed, has 5 peaks, of which the lowest in energy and the most prominent are 0.39 at 4.9 eV, 0.97 at 7.1 eV, 2.6 at 8.1 eV and 3.5 at 9.2 eV.", "The remaining notes are on the crystal's structure and ground state.", "The magnetic order is undecided, since the lowest states are too close to rank with confidence.", "The gap depends on the order: in r²SCAN+U+rVV10 and on the same k-points, another state, with opposed spins and no net moment, has a gap that is 0.09 eV wider."]}, "run_times": {"this_property": ["HSE06 single point with band energies (18 atoms, 2×2×2 k-mesh, bands at 2 k-points, spin-polarised): 48 s on 16 vCPUs (AMD EPYC).", "r²SCAN+U+rVV10 single point with independent-particle optics, 2 runs (18 atoms, 75 k-points, spin-polarised): 50 s (1 k-point for the optics, 59 empty bands) and 6.2 min (113 empty bands) on 16 vCPUs (AMD EPYC).", "Together these used 2.1 vCPU-hours."]}}